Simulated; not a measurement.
{"formula": "Y3RhIn5", "space_group": "P-62m", "property": "vacancy", "of": {"defect": "Rh vacancy", "charge": 0}, "method": {"name": "r²SCAN supercell, relaxed in a fixed cell", "program": "dft", "known_error": "In 25 pure metals the vacancy's energy was 0.3 eV from the measured one on average and up to 1.1 eV off; no alloy or metallic compound was checked, and of magnetic compounds only two oxides, whose O vacancies were 0.3 and 0.9 eV too high."}, "notes": ["It is in a supercell of 54 atoms that repeats every 11.7 Å.", "In the compound the chemical potential of Rh is at most its element's, and wherever it is lower, the vacancy costs less by as much."], "structure": {"cell": {"a": 7.434, "c": 4.502}, "sites": [["Y", "3f", 0.394, 0, 0], ["Rh", "1a", 0, 0, 0], ["In", "2d", "1/3", "2/3", 0.5], ["In", "3g", 0.7633, 0, 0.5]], "relaxed_in": "r²SCAN", "starting_structure": "a guess, made by putting other elements into another crystal's structure, and relaxing or resizing it with learned potentials"}, "values": {"formation_energy_with_its_atom_put_in_its_element_eV": 2.19, "the_same_with_no_atom_moved_eV": 2.22, "element_as": "fcc Rh (space group Fm-3m)", "change_of_net_moment_muB": 0.0}, "ground_state": {"method": "r²SCAN", "program": "dft", "energy_above_hull_meV_per_atom": 0, "magnetic_order": "none"}, "notes_on_the_results": {"notes": ["Relaxing moves the nearest atoms: 6 In by 0.03 Å outwards; 3 Y by 0.02 Å outwards.", "A learned potential (PET-OMat) gave DFT its first guess, and found no other low minimum by pushing the atoms around this vacancy."]}, "run_times": {"this_property": ["The learned potential PET-OMat, relaxations of a supercell with a vacancy (53 atoms, 1 defect position): 25 s on 16 vCPUs (AMD EPYC).", "r²SCAN relaxation in a fixed cell, 2 runs (16 k-points, 4 steps): 43 s (53 atoms) and 44 s (54 atoms) on 16 vCPUs (Intel Xeon).", "r²SCAN single point, 4 runs (53 atoms): from 17 s (16 k-points) to 2.3 min (5×5×5 k-mesh) on 16 vCPUs (Intel Xeon), summing to 4.7 min.", "r²SCAN single point, 2 runs (9 atoms): 15 s (96 k-points) and 63 s (750 k-points) on 4 vCPUs (Intel Xeon).", "Together these used 1.8 vCPU-hours.", "Its runs, timed or not, include those on the perfect crystal, but not any shared ones behind its element's energy."]}}